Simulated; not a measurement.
{"formula": "Ba2ZnTeO6", "space_group": "Fm-3m", "property": "band gap", "method": {"name": "HSE06, without phonons or spin–orbit coupling, but for the values that name the coupling", "program": "dft", "known_error": "In our tests on 31 oxides and halides of Zn, Cd, Ga, In, Ge, Sn or Sb, HSE06's gap was nearly always narrower than the measured one, by 0.55 eV on average."}, "notes": ["The change that spin–orbit coupling makes to the gap is from HSE06 made self-consistent with it."], "values": {"band_gap_eV": 2.62, "gap_type": "direct", "valence_top_at": "Γ", "conduction_bottom_at": "Γ", "least_direct_gap_eV": 2.62, "band_gap_with_spin_orbit_eV": 2.62, "least_direct_gap_with_spin_orbit_eV": 2.62}, "measured": ["Measured on Ba2ZnTeO6 (12-layer polytype, R-3m): band gap 3.52 eV (powder, UV-visible absorption)."], "structure": {"cell": {"a": 8.148}, "sites": [["Ba", "8c", 0.25, 0.25, 0.25], ["Zn", "4a", 0, 0, 0], ["Te", "4b", 0.5, 0.5, 0.5], ["O", "24e", 0.2617, 0, 0]], "relaxed_in": "r²SCAN", "starting_structure": "a calculated one from the Materials Project"}, "ground_state": {"method": "r²SCAN", "program": "dft", "energy_above_hull_meV_per_atom": 0, "band_gap_eV": 1.56, "band_gap_with_spin_orbit_eV": 1.56, "magnetic_order": "none"}, "run_times": {"this_property": ["HSE06 single point, 2 runs (10 atoms): 4 s (3×3×3 k-mesh) and 11 s (4×4×4 k-mesh) on 16 vCPUs.", "HSE06+SOC single point (10 atoms, 3×3×3 k-mesh): 20 s on 16 vCPUs (AMD EPYC).", "Together these used 9.3 vCPU-minutes."]}}